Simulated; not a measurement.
{"formula": "Ho3AuO6", "space_group": "P-1", "property": "orbital make-up of the electronic states", "method": {"name": "r²SCAN, with Löwdin's projections of the states", "program": "our DFT code", "known_error": "In our tests on 61 crystals, our DFT code and VASP agreed within 0.05 eV on a centre and 1 point on a share nine times in ten, but another choice of orbitals often changes a share by 10 to 60% of itself, and typically moves a centre by 0.1 eV, or by 0.3 for an early metal's d and 0.7 for a metal's p."}, "notes": ["Our DFT code projects the states on free atoms' orbitals, made orthogonal by Löwdin's method, and our own script averages over energy, so counts and shares are approximate.", "A shell's centre is the mean energy of the middle 80% of its filled states, over all its element's atoms, and its marks are the means around their 10% and 90% points. Its count includes its share of the bonds, so a formally empty shell has one too.", "What a shell has below the lowest energy that is counted, as in the 2s bands of N, O and F, is left out, so its count can be short.", "Energies are from the valence-band top, and states are counted down to −12 eV. A shell may have gaps between its marks, so its centre is a mean and needn't be a level. Weight in a distant band can pull a mark far out, and the centre too.", "The shares of the highest filled and the lowest empty state are means over any states that are degenerate with them. Those within 0.3 eV can differ, since a flatter band nearby can outweigh that state.", "The rest of the states lies in shells that aren't named, such as most elements' outer s, or in no orbital, as between the atoms. Most metals' empty p shells aren't projected on, so their neighbours' counts and shares take in part of that weight.", "The d shell of Ho is wide enough to take in part of the neighbours' states, so its weight in the filled states can be too high.", "These states are calculated without spin–orbit coupling, which would split Au 5d.", "The remaining notes are on the crystal's structure and ground state.", "Ho is calculated as trivalent, with its 4f electrons held in the core, so their moment and levels are left out. Its PAW file is pslibrary's, regenerated with an added f projector that was set by agreement with VASP.", "The gap in r²SCAN is usually too narrow, but the 4f levels that are left out, above all Pr's and Tb's, can really lie inside a wide gap, and make the real one narrower still.", "The ground state's values with spin–orbit coupling are our DFT code's without it, plus the changes that VASP finds in r²SCAN, since our DFT code can't add it with our PAW files that hold 4f electrons in the core."], "values": {"filled_shells": {"Ho 5d": {"electrons_per_atom": 1.2, "centre_eV": -2.64, "lower_mark_eV": -4.8, "upper_mark_eV": -1.0}, "Au 5d": {"electrons_per_atom": 8.8, "centre_eV": -3.85, "lower_mark_eV": -5.9, "upper_mark_eV": -0.8}, "O 2p": {"electrons_per_atom": 4.9, "centre_eV": -2.11, "lower_mark_eV": -4.8, "upper_mark_eV": -0.5}}, "shares_within_0.3_eV_of_the_valence_band_top_percent": {"O 2p": 77, "Au 5d": 18, "Ho 5d": 3, "the rest": 3}, "shares_within_0.3_eV_of_the_conduction_band_bottom_percent": {"O 2p": 42, "Au 5d": 37, "Ho 5d": 11, "the rest": 10}, "shares_of_the_highest_filled_state_percent": {"O 2p": 74, "Au 5d": 23, "Ho 5d": 1, "the rest": 2}, "shares_of_the_lowest_empty_state_percent": {"Au 5d": 39, "O 2p": 37, "Ho 5d": 13, "the rest": 11}}, "structure": {"cell": {"a": 3.548, "b": 5.501, "c": 6.977, "alpha": 89.87, "beta": 77.18, "gamma": 88.74}, "sites": [["Ho", "1a", 0, 0, 0], ["Ho", "2i", 0.3884, 0.5313, 0.2638], ["Au", "1b", 0, 0, 0.5], ["O", "2i", 0.1289, 0.2017, 0.7128], ["O", "2i", 0.165, 0.6842, 0.6069], ["O", "2i", 0.4776, 0.2562, 0.0288]], "relaxed_in": "r²SCAN", "starting_structure": "a calculated one, made by putting other elements into a structure from the Materials Project or the Crystallography Open Database and relaxing it with the learned potential PET-OMat"}, "ground_state": {"method": "r²SCAN", "program": "our DFT code", "energy_above_hull_meV_per_atom": 0, "magnetic_order_without_4f_moments": "none"}, "run_times": {"this_property": ["Our DFT code, r²SCAN single point with density of states (10 atoms, 140 k-points, 1,280-point k-mesh for the density of states): 45 s on 16 vCPUs (Intel Xeon)."]}}